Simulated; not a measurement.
{"formula": "Ag7Ga2Al2", "space_group": "Imm2", "property": "orbital make-up of the electronic states", "method": {"name": "r²SCAN, with Löwdin's projections of the states", "program": "our DFT code", "known_error": "In our tests on 61 crystals, our DFT code and VASP agreed within 0.05 eV on a centre and 1 point on a share nine times in ten, but another choice of orbitals often changes a share by 10 to 60% of itself, and typically moves a centre by 0.1 eV, or by 0.3 for an early metal's d and 0.7 for a metal's p."}, "notes": ["Our DFT code projects the states on free atoms' orbitals, made orthogonal by Löwdin's method, and our own script averages over energy, so counts and shares are approximate.", "A shell's centre is the mean energy of the middle 80% of its filled states, over all its element's atoms, and its marks are the means around their 10% and 90% points. Its count includes its share of the bonds, so a formally empty shell has one too.", "Energies are from the Fermi level, and states are counted down to −12 eV, or −17 for Ga 4s, Ga 4p and Al 3p. A shell may have gaps between its marks, so its centre is a mean and needn't be a level. Weight in a distant band can pull a mark far out, and the centre too.", "Densities of states are of both spins, and are converged to about 5%, except beside narrow peaks and in dips. Those at the Fermi level are averaged over about 0.1 eV, so beside a steep edge they take in its tail.", "The rest of the states lies in shells that aren't named, such as most elements' outer s, or in no orbital, as between the atoms. Most metals' empty p shells aren't projected on, so their neighbours' counts and shares take in part of that weight."], "values": {"filled_shells": {"Ag 4d": {"electrons_per_atom": 9.8, "centre_eV": -5.35, "lower_mark_eV": -6.5, "upper_mark_eV": -4.1}, "Ga 4s": {"electrons_per_atom": 1.4, "centre_eV": -6.72, "lower_mark_eV": -9.2, "upper_mark_eV": -1.3}, "Ga 4p": {"electrons_per_atom": 2.6, "centre_eV": -3.45, "lower_mark_eV": -6.8, "upper_mark_eV": -0.6}, "Al 3p": {"electrons_per_atom": 2.5, "centre_eV": -3.67, "lower_mark_eV": -7.6, "upper_mark_eV": -0.6}}, "states_at_the_fermi_level_per_eV_per_atom": 0.25, "mean_states_per_eV_per_atom_in_ranges_from_the_fermi_level": {"−1.5 to 0 eV": 0.3, "−0.3 to 0 eV": 0.27, "0 to 0.3 eV": 0.23, "0 to 1.5 eV": 0.23}, "shares_at_the_fermi_level_percent": {"Ga 4p": 32, "Al 3p": 23, "Ag 4d": 14, "Ga 4s": 7, "the rest": 24}, "states_at_the_fermi_level_per_eV_per_atom_of_its_element": {"Ag 4d": 0.054, "Ga 4s": 0.099, "Ga 4p": 0.45, "Al 3p": 0.31}}, "structure": {"cell": {"a": 4.342, "b": 12.661, "c": 6.815}, "sites": [["Ag", "2a", 0, 0, 0], ["Ag", "4d", 0, 0.1568, 0.3077], ["Ag", "4d", 0, 0.3488, 0.5272], ["Ag", "4d", 0, 0.3594, 0.0914], ["Ga", "4d", 0, 0.1887, 0.8086], ["Al", "2a", 0, 0, 0.5903], ["Al", "2b", 0, 0.5, 0.7967]], "relaxed_in": "r²SCAN", "starting_structure": "a calculated one from the Alexandria database"}, "ground_state": {"method": "r²SCAN", "program": "our DFT code", "energy_above_hull_meV_per_atom": 57, "magnetic_order": "none"}, "notes_on_the_results": {"notes": ["Within 1.5 eV of the Fermi level the density of states, per eV and atom and averaged over about 0.1 eV, is highest (0.34) at −0.75 eV. Within 1.5 eV of the Fermi level it is lowest (0.21) at +0.45 eV."]}, "run_times": {"this_property": ["Our DFT code, r²SCAN single point with density of states (11 atoms, 9×9×9 k-mesh, 16×16×16 k-mesh for the density of states): 96 s on 16 vCPUs (AMD EPYC)."]}}